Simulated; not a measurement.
{"series": "Exchange of hydroxide, oxide or water for C₅H₈O₂, to give M(IV) with 1 × acetylacetonate, at a net charge of 0", "what_changes": "the element M", "about": "These values are gathered from the members' own records, and the series may have further members that aren't given here. A pair of members is compared in the methods that have both. The methods disagree on it if two put it in opposite orders, each by more than any stated margin, and it's otherwise too close to tell if one is within that margin. Signs are counted likewise. A percentage is null where the mean size is within the margin. Agreement between methods doesn't show that they're right.", "quantities": [{"quantity": "log₁₀ K of exchange, with 12 outer waters", "methods_and_checks": ["Single points in def2-TZVPD and SMD water, with any CCSD(T) in a local approximation (DLPNO) and near its basis limit, on B3LYP-D4's structures and vibrations of the lowest forms that a learned potential proposed, at 25 °C. Any CCSD(T) has ωB97M-V's outer waters. All methods share their arrangements, which scatter by about 6 kJ/mol a solute, so small differences between members may be chance. We found too few measured constants of this sort to check it. As a rough guide, this is the check of our binding constants. Against 553 binding constants that were measured, or follow from measured constants, ωB97M-V's values with 12 outer waters were 2.5 powers of ten off on average (50% of their mean size), with a mean error of +1.8.", {"for": ["Ti"], "about": "The local approximation can err more for a metal's oxo ions than for other species. On seven such reactions it was within 0.04 eV of canonical CCSD(T) for four, and off by 1.0, 2.2 and 2.3 powers of ten for the rest, the last being for HMnO₄'s pKa with no outer waters, which it puts at −2.0 against the canonical −4.3 (about 50% off)."}], "members": [{"member": "Ti", "note": "[Ti(OH)₄(H₂O)₂] + C₅H₈O₂ ⇌ [Ti(C₅H₇O₂)(OH)₃(H₂O)] + 2 H₂O.", "ωB97M-V": 7.8, "PBE0-D3(BJ)": 10.2, "r²SCAN-D4": 10.4, "CCSD(T)": 7.6}, {"member": "Zr", "note": "[Zr(OH)₄(H₂O)₂] + C₅H₈O₂ ⇌ [Zr(C₅H₇O₂)(OH)₃(H₂O)] + 2 H₂O.", "ωB97M-V": 6.7, "PBE0-D3(BJ)": 9.2, "r²SCAN-D4": 9.2, "CCSD(T)": 6.2}, {"member": "Ru", "note": "[Ru(OH)₄(H₂O)₂] + C₅H₈O₂ ⇌ [Ru(C₅H₇O₂)(OH)₃(H₂O)] + 2 H₂O.", "ωB97M-V": 6.3, "PBE0-D3(BJ)": 7.8, "r²SCAN-D4": 9.5}, {"member": "Sn", "note": "[Sn(OH)₄(H₂O)₂] + C₅H₈O₂ ⇌ [Sn(C₅H₇O₂)(OH)₃(H₂O)] + 2 H₂O.", "ωB97M-V": 4.1, "PBE0-D3(BJ)": 6.0, "r²SCAN-D4": 6.1, "CCSD(T)": 3.9}, {"member": "Hf", "note": "[Hf(OH)₄(H₂O)₂] + C₅H₈O₂ ⇌ [Hf(C₅H₇O₂)(OH)₃(H₂O)] + 2 H₂O.", "ωB97M-V": 7.2, "PBE0-D3(BJ)": 9.8, "r²SCAN-D4": 10.1, "CCSD(T)": 6.4}, {"member": "Pt", "note": "[Pt(OH)₄(H₂O)₂] + C₅H₈O₂ ⇌ [Pt(C₅H₇O₂)(OH)₃(H₂O)₂] + H₂O.", "ωB97M-V": 8.8, "PBE0-D3(BJ)": 8.8, "r²SCAN-D4": 7.5, "CCSD(T)": 9.5}], "agreement": {"margin": 0.5, "all methods": {"on_each_member's_sign": {"agree": 6, "disagree": 0}, "on_each_pair's_order": {"agree": 8, "disagree": 4, "too_close_to_tell": 3}}, "PBE0-D3(BJ) against ωB97M-V": {"on_each_member's_sign": {"agree": 6, "disagree": 0}, "on_each_pair's_order": {"agree": 9, "disagree": 2, "too_close_to_tell": 4}, "mean_difference": 1.82, "mean_absolute_difference_as_percent_of_the_mean_size": 26.7, "mean_absolute_difference_in_changes_between_members_as_percent_of_their_mean_size": 57.9}, "r²SCAN-D4 against ωB97M-V": {"on_each_member's_sign": {"agree": 6, "disagree": 0}, "on_each_pair's_order": {"agree": 8, "disagree": 4, "too_close_to_tell": 3}, "mean_difference": 1.98, "mean_absolute_difference_as_percent_of_the_mean_size": 35.5, "mean_absolute_difference_in_changes_between_members_as_percent_of_their_mean_size": 88.8}, "CCSD(T) against ωB97M-V": {"on_each_member's_sign": {"agree": 5, "disagree": 0}, "on_each_pair's_order": {"agree": 9, "disagree": 0, "too_close_to_tell": 1}, "mean_difference": -0.2, "mean_absolute_difference_as_percent_of_the_mean_size": 6.9, "mean_absolute_difference_in_changes_between_members_as_percent_of_their_mean_size": 31.4}}}, {"quantity": "log₁₀ K of exchange, with no outer waters", "methods_and_checks": ["Single points in def2-TZVPD and SMD water, with any CCSD(T) in a local approximation (DLPNO) and near its basis limit, on B3LYP-D4's structures and vibrations of the lowest forms that a learned potential proposed, at 25 °C. Each species' form was chosen by ωB97M-V, allowing for outer waters, and so needn't be its lowest without them, or in another method. We found too few measured constants of this sort to check it. As a rough guide, this is the check of our binding constants. Against 553 binding constants that were measured, or follow from measured constants, ωB97M-V's values with no outer waters were 9.3 powers of ten off on average (185% of their mean size), with a mean error of +9.3.", {"for": ["Ti"], "about": "The local approximation can err more for a metal's oxo ions than for other species. On seven such reactions it was within 0.04 eV of canonical CCSD(T) for four, and off by 1.0, 2.2 and 2.3 powers of ten for the rest, the last being for HMnO₄'s pKa with no outer waters, which it puts at −2.0 against the canonical −4.3 (about 50% off)."}], "members": [{"member": "Ti", "note": "[Ti(OH)₄(H₂O)₂] + C₅H₈O₂ ⇌ [Ti(C₅H₇O₂)(OH)₃(H₂O)] + 2 H₂O.", "ωB97M-V": 8.3, "PBE0-D3(BJ)": 10.5, "r²SCAN-D4": 10.9, "LC-ωPBE-D3(BJ)": 7.8, "CCSD(T)": 8.1}, {"member": "Zr", "note": "[Zr(OH)₄(H₂O)₂] + C₅H₈O₂ ⇌ [Zr(C₅H₇O₂)(OH)₃(H₂O)] + 2 H₂O.", "ωB97M-V": 7.7, "PBE0-D3(BJ)": 9.7, "r²SCAN-D4": 10.2, "LC-ωPBE-D3(BJ)": 7.0, "CCSD(T)": 7.1}, {"member": "Ru", "note": "[Ru(OH)₄(H₂O)₂] + C₅H₈O₂ ⇌ [Ru(C₅H₇O₂)(OH)₃(H₂O)] + 2 H₂O.", "ωB97M-V": 8.0, "PBE0-D3(BJ)": 10.3, "r²SCAN-D4": 11.5, "LC-ωPBE-D3(BJ)": 7.2}, {"member": "Sn", "note": "[Sn(OH)₄(H₂O)₂] + C₅H₈O₂ ⇌ [Sn(C₅H₇O₂)(OH)₃(H₂O)] + 2 H₂O.", "ωB97M-V": 4.8, "PBE0-D3(BJ)": 6.7, "r²SCAN-D4": 7.3, "LC-ωPBE-D3(BJ)": 4.2, "CCSD(T)": 4.6}, {"member": "Hf", "note": "[Hf(OH)₄(H₂O)₂] + C₅H₈O₂ ⇌ [Hf(C₅H₇O₂)(OH)₃(H₂O)] + 2 H₂O.", "ωB97M-V": 7.8, "PBE0-D3(BJ)": 9.7, "r²SCAN-D4": 10.0, "LC-ωPBE-D3(BJ)": 7.1, "CCSD(T)": 7.1}, {"member": "Pt", "note": "[Pt(OH)₄(H₂O)₂] + C₅H₈O₂ ⇌ [Pt(C₅H₇O₂)(OH)₃(H₂O)₂] + H₂O.", "ωB97M-V": 8.4, "PBE0-D3(BJ)": 8.5, "r²SCAN-D4": 7.8, "LC-ωPBE-D3(BJ)": 8.0, "CCSD(T)": 9.2}], "agreement": {"margin": 0.5, "all methods": {"on_each_member's_sign": {"agree": 6, "disagree": 0}, "on_each_pair's_order": {"agree": 5, "disagree": 5, "too_close_to_tell": 5}}, "PBE0-D3(BJ) against ωB97M-V": {"on_each_member's_sign": {"agree": 6, "disagree": 0}, "on_each_pair's_order": {"agree": 6, "disagree": 2, "too_close_to_tell": 7}, "mean_difference": 1.73, "mean_absolute_difference_as_percent_of_the_mean_size": 23.1, "mean_absolute_difference_in_changes_between_members_as_percent_of_their_mean_size": 60.0}, "r²SCAN-D4 against ωB97M-V": {"on_each_member's_sign": {"agree": 6, "disagree": 0}, "on_each_pair's_order": {"agree": 5, "disagree": 2, "too_close_to_tell": 8}, "mean_difference": 2.12, "mean_absolute_difference_as_percent_of_the_mean_size": 30.9, "mean_absolute_difference_in_changes_between_members_as_percent_of_their_mean_size": 108.5}, "LC-ωPBE-D3(BJ) against ωB97M-V": {"on_each_member's_sign": {"agree": 6, "disagree": 0}, "on_each_pair's_order": {"agree": 8, "disagree": 0, "too_close_to_tell": 7}, "mean_difference": -0.617, "mean_absolute_difference_as_percent_of_the_mean_size": 8.2, "mean_absolute_difference_in_changes_between_members_as_percent_of_their_mean_size": 13.5}, "CCSD(T) against ωB97M-V": {"on_each_member's_sign": {"agree": 5, "disagree": 0}, "on_each_pair's_order": {"agree": 7, "disagree": 0, "too_close_to_tell": 3}, "mean_difference": -0.18, "mean_absolute_difference_as_percent_of_the_mean_size": 6.8, "mean_absolute_difference_in_changes_between_members_as_percent_of_their_mean_size": 43.6}}}, {"quantity": "the product's shortest bond from the centre to that ligand, in Å", "methods_and_checks": ["B3LYP-D4 in C-PCM water, with no outer waters. Each species' form was chosen by ωB97M-V, allowing for outer waters, and so needn't be its lowest without them, or in another method."], "members": [{"member": "Ti", "note": "In [Ti(C₅H₇O₂)(OH)₃(H₂O)].", "B3LYP-D4": 2.041}, {"member": "Zr", "note": "In [Zr(C₅H₇O₂)(OH)₃(H₂O)].", "B3LYP-D4": 2.174}, {"member": "Ru", "note": "In [Ru(C₅H₇O₂)(OH)₃(H₂O)].", "B3LYP-D4": 1.991}, {"member": "Sn", "note": "In [Sn(C₅H₇O₂)(OH)₃(H₂O)].", "B3LYP-D4": 2.11}, {"member": "Hf", "note": "In [Hf(C₅H₇O₂)(OH)₃(H₂O)].", "B3LYP-D4": 2.17}, {"member": "Pt", "note": "In [Pt(C₅H₇O₂)(OH)₃(H₂O)₂].", "B3LYP-D4": 2.072}]}]}